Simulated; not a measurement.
{"formula": "Tl2Sr3Cl8", "space_group": "C2/m", "property": "Bader charges", "method": {"name": "r²SCAN+rVV10, with Bader's analysis of the density", "program": "our DFT code", "known_error": "In our tests on over 100 crystals, our DFT code's and VASP's mean charges of an element differed by 0.01 e in the median, and by about 0.3 e at most, in perchlorates, where our DFT code's match a calculation with all the electrons."}, "notes": ["A Bader charge is not an oxidation state: in a salt it's usually smaller, and in an alloy it also counts how the atoms share the space.", "Our own script averages the atoms' charges, and gives any maximum of the density on a bond between two like atoms of a non-metal or metalloid to those atoms.", "The values leave out spin–orbit coupling.", "The remaining notes are on the crystal's structure and ground state.", "Without spin–orbit coupling, the gap in r²SCAN+rVV10 of a halide of Tl or Pb is typically about 10% too narrow.", "With spin–orbit coupling a gap in r²SCAN+rVV10 is usually too narrow, so it needn't be nearer the real one than the gap without."], "structure": {"cell": {"a": 15.133, "b": 8.696, "c": 7.401, "beta": 110.43}, "sites": [["Tl", "4i", 0.2757, 0, 0.8445], ["Sr", "2a", 0, 0, 0], ["Sr", "4h", 0, 0.2592, 0.5], ["Cl", "4i", 0.1042, 0, 0.413], ["Cl", "4i", 0.3841, 0, 0.5529], ["Cl", "8j", 0.113, 0.2257, 0.9005]], "relaxed_in": "r²SCAN+rVV10", "starting_structure": "a calculated one from the Alexandria database"}, "values": {"mean_charges_e": {"Tl": 0.78, "Sr": 1.62, "Cl": -0.8}, "mean_basin_volumes_Å3": {"Tl": 33.6, "Sr": 18.9, "Cl": 36.9}}, "ground_state": {"method": "r²SCAN+rVV10", "program": "our DFT code", "energy_above_hull_meV_per_atom": 99, "magnetic_order": "none"}, "notes_on_the_results": {"notes": ["The basins leave out 8% of the cell, where the density is under 0.001 electrons per bohr³."]}, "run_times": {"this_property": ["Our DFT code, r²SCAN+rVV10 single point with Bader charges (13 atoms, 100 k-points): 11 s on 16 vCPUs (Intel Xeon)."]}}